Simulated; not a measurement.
{"formula": "HfAg4", "space_group": "I4/m", "property": "Bader charges", "method": {"name": "r²SCAN, with Bader's analysis of the density", "program": "our DFT code", "known_error": "In our tests on over 100 crystals, our DFT code's and VASP's mean charges of an element differed by 0.01 e in the median, and by about 0.3 e at most, in perchlorates, where our DFT code's match a calculation with all the electrons."}, "notes": ["A Bader charge is not an oxidation state: in a salt it's usually smaller, and in an alloy it also counts how the atoms share the space.", "Our own script averages the atoms' charges, and gives any maximum of the density on a bond between two like atoms of a non-metal or metalloid to those atoms.", "Electrons between the atoms, as in an electride, count as an atom's unless the density has a maximum there.", "The values leave out spin–orbit coupling."], "values": {"mean_charges_e": {"Hf": 1.64, "Ag": -0.41}, "mean_basin_volumes_Å3": {"Hf": 14.5, "Ag": 18.5}}, "structure": {"cell": {"a": 6.671, "c": 3.98}, "sites": [["Hf", "2a", 0, 0, 0], ["Ag", "8h", 0.201, 0.3962, 0]], "relaxed_in": "r²SCAN", "starting_structure": "a calculated one from the Alexandria database"}, "ground_state": {"method": "r²SCAN", "program": "our DFT code", "energy_above_hull_meV_per_atom": 57, "magnetic_order": "none"}, "run_times": {"this_property": ["Our DFT code, r²SCAN single point with Bader charges (5 atoms, 1,215 k-points): 22 s on 4 vCPUs (AMD EPYC)."]}}